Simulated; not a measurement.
{"formula": "BaAlNpO6", "space_group": "P312", "property": "spin–orbit splittings at the band edges", "method": {"name": "r²SCAN with spin–orbit coupling", "program": "dft", "known_error": "In our tests on 11 semiconductors with no atom heavier than tellurium, r²SCAN's split-off energies were typically 5% under the measured ones (in Carrier and Wei, arXiv:cond-mat/0403409), while its gaps are usually too narrow, and its spin splittings have had only one test against measurement (Sakano et al., arXiv:1205.3005)."}, "notes": ["The bands, and so the gap, were made self-consistent with spin–orbit coupling, with no atom moved.", "Coordinates of k are in the reciprocal axes of the conventional cell.", "The remaining notes are on the crystal's structure and ground state.", "Where empty 5f levels set the gap, that in r²SCAN can be far narrower than a hybrid functional's, and we haven't tested it against measurement.", "With spin–orbit coupling a gap in r²SCAN is usually too narrow, so it needn't be nearer the real one than the gap without."], "caution": "Some of these results are doubtful; see the notes after them.", "structure": {"cell": {"a": 5.257, "c": 5.779}, "sites": [["Ba", "1a", 0, 0, 0], ["Al", "1d", "1/3", "2/3", 0.5], ["Np", "1f", "2/3", "1/3", 0.5], ["O", "6l", 0.0134, 0.3881, 0.6878]], "relaxed_in": "r²SCAN", "starting_structure": "a calculated one from the Alexandria database"}, "values": {"r²SCAN_gap_without_the_coupling_eV": 1.29, "r²SCAN_gap_with_the_coupling_eV": 0.95, "valence_top_at": "near k = (0.33, 0.33, 0.09)", "conduction_bottom_at": "near k = (0, 0, 0.38)", "valence_spin_splitting_meV": 210, "conduction_spin_splitting_meV": 35, "conduction_spin_splitting_coefficient_α_eV_Å": 0.14}, "ground_state": {"method": "r²SCAN", "program": "dft", "energy_above_hull_meV_per_atom": 142, "magnetic_order": "none"}, "notes_on_the_results": {"notes": ["r²SCAN's gap with the coupling, 0.95 eV, is well under HSE06's with spin–orbit coupling, 2.59, which can make the spin splittings many times too large.", "Without the coupling, the valence edge at Γ has three levels within 706 meV. With it, the second pair of levels there lies 520 meV lower than the first, and the third 982 meV lower. The closest fit to one threefold level has a split-off energy of 547 meV. That doesn't count as a value, since levels so far apart may be unrelated, and fit by chance.", "Without the coupling, the conduction edge isn't a threefold level that lies clear of the other bands, so it gets no split-off energy.", "Spins at the valence edge: the band's two branches lie 212 meV apart, with their spins along [0 0 1]. The edge is a valley away from the k-points at which time reversal makes them meet, so it has no linear coefficient. Of such points the band comes nearest to the edge at M, 146 meV lower, near which its branches part by 2αk, with α of 0.33 eV Å roughly along [0 3 1], 0.12 along [2 1 0], and 0.08 at right angles to both.", "Spins at the conduction edge: the band's two branches lie 35 meV apart. The edge lies 0.136 Å⁻¹ from A, where time reversal makes them meet, and 11 meV lower than the band there. Near A they part by 2αk, with a linear coefficient α of 0.14 eV Å along [0 0 1] and under 0.05 across it. The spins point towards the point or away from it, in a radial pattern, one way where k lies along [0 0 1] and the other way where it lies across that. Their component along any one axis makes up at most 84% of their squared length, with each direction of k weighted by its splitting squared. Rashba's pattern makes up 0% of the spins' squared length, with the same weights."]}, "run_times": {"this_property": ["r²SCAN+SOC single point with band energies (9 atoms, 81 k-points, with a search for the band edges over many further k-points): 54 s on 16 vCPUs (Intel Xeon)."]}}